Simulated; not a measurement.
{"formula": "CuBr2", "space_group": "C2/m", "property": "altermagnetism and spin splitting", "method": {"name": "r²SCAN+U+rVV10 (U = 3 eV on Cu)", "program": "dft", "known_error": "Its classing of a given order agreed with a second analysis for all 137 antiferromagnets in our tests, so it is as sure as the calculated order and structure."}, "notes": ["These values belong to the calculated collinear order, which may well not be the real one, and another order would have others.", "In the calculated order, spins are opposed in half of the Cu–Cu pairs at 3.48 Å and in 3/4 at 3.94 Å. The real crystal's pattern can be another.", "The remaining notes are on the crystal's structure and ground state.", "A non-collinear magnetic order, of which none was calculated, may be lower.", "In our tests on five chlorides and bromides, the gap in r²SCAN with a U was up to 1.5 eV too narrow.", "r²SCAN+U+rVV10 can choose the wrong magnetic order, or give one to a crystal that really has none."], "caution": "The crystal's structure or ground state is in some doubt; see the notes after the results.", "values": {"is_altermagnet": false, "largest_spin_moment_within_a_sphere_μB": 0.47}, "measured": ["Measured: ordered moment 0.39 μB (for Cu, at 1.8 K, by neutron diffraction, on a powder).", "Measured: ordered moment 0.39 μB (for Cu, 1.8 K, neutron powder diffraction)."], "structure": {"cell": {"a": 7.066, "b": 3.479, "c": 6.967, "beta": 118.8}, "sites": [["Cu", "2a", 0, 0, 0], ["Br", "4i", 0.269, 0, 0.7595]], "relaxed_in": "r²SCAN+U+rVV10 (U = 3 eV on Cu)", "starting_structure": "a measured one from the Crystallography Open Database"}, "ground_state": {"method": "r²SCAN+U+rVV10", "program": "dft", "energy_above_hull_meV_per_atom": 0, "magnetic_order": "antiferromagnetic"}, "notes_on_the_results": {"notes": ["It isn't an altermagnet, since a translation takes one spin's atoms to the other's, which makes the two spins' bands the same at every k-point. None of the orders that were searched is one.", "The remaining notes are on the crystal's structure and ground state.", "Learned potentials relaxed some other structures of this formula and put them higher, and DFT didn't calculate them, so one may still be lower.", "In its magnetic order, a distortion strains the crystal by up to 0.2% and shifts atoms by up to 0.01 Å, which is averaged out in the structure that is given."]}}